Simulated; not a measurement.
{"formula": "KNa4SbO5", "space_group": "C2/m", "property": "electric field gradients and quadrupole couplings", "method": {"name": "r²SCAN", "program": "dft", "known_error": "In our tests on 74 crystals, 83 quadrupole couplings of various elements lay typically 10% from the measured ones, and within 25% four times in five, though small ones can be far off."}, "notes": ["The gradients are for atoms at rest. Vzz is the tensor's principal value of largest size. A coupling is the size of eQVzz/h, for the isotope's tabulated quadrupole moment Q (Stone, IAEA, INDC(NDS)-0833, 2021). A site's number counts its element's sites in the structure's order.", "Spin–orbit coupling is left out, which can move the gradients at and beside Sb. In our tests it moved some heavy elements' by next to nothing, and Bi's in Bi₂Se₃ by over half.", "The remaining notes are on the crystal's structure and ground state.", "The gap in r²SCAN is typically 20 to 30% too narrow, by our tests."], "caution": "Some of these results are doubtful; see the notes after them.", "structure": {"cell": {"a": 10.793, "b": 4.386, "c": 7.183, "beta": 105.74}, "sites": [["K", "2a", 0, 0, 0], ["Na", "4i", 0.3173, 0, 0.6262], ["Na", "4i", 0.3161, 0, 0.2326], ["Sb", "2c", 0, 0, 0.5], ["O", "2d", 0, 0.5, 0.5], ["O", "4i", 0.1344, 0, 0.3583], ["O", "4i", 0.138, 0, 0.7508]], "relaxed_in": "r²SCAN", "starting_structure": "a calculated one, made by putting other elements into a structure from the Materials Project or the Crystallography Open Database and relaxing it with the learned potential PET-OMat"}, "values": {"sites": {"K": {"Vzz_1e21_V_per_m2": -9.04, "asymmetry": 0.91, "isotope": "39K", "quadrupole_coupling_size_MHz": 13.2, "highest_NQR_line_MHz": 7.44}, "Na1": {"Vzz_1e21_V_per_m2": 2.47, "asymmetry": 0.28, "isotope": "23Na", "quadrupole_coupling_size_MHz": 6.21, "highest_NQR_line_MHz": 3.15}, "Na2": {"Vzz_1e21_V_per_m2": -2.85, "asymmetry": 0.64, "isotope": "23Na", "quadrupole_coupling_size_MHz": 7.17, "highest_NQR_line_MHz": 3.82}, "Sb": {"Vzz_1e21_V_per_m2": 25.9, "asymmetry": 0.08, "Vzz_axis": "along b (towards a neighbouring O)", "isotope": "121Sb", "quadrupole_coupling_size_MHz": 340, "highest_NQR_line_MHz": 102}, "O1": {"Vzz_1e21_V_per_m2": 12.4, "asymmetry": 0.03, "isotope": "17O", "quadrupole_coupling_size_MHz": 7.65, "highest_NQR_line_MHz": 2.29}, "O2": {"Vzz_1e21_V_per_m2": 10.5, "asymmetry": 0.16, "isotope": "17O", "quadrupole_coupling_size_MHz": 6.53, "highest_NQR_line_MHz": 1.95}, "O3": {"Vzz_1e21_V_per_m2": 11.0, "asymmetry": 0.2, "isotope": "17O", "quadrupole_coupling_size_MHz": 6.81, "highest_NQR_line_MHz": 2.03}}}, "ground_state": {"method": "r²SCAN", "program": "dft", "energy_above_hull_meV_per_atom": 53, "magnetic_order": "none"}, "notes_on_the_results": {"notes": ["By Löwdin's projections, Sb's p orbital along the axis of Vzz holds 0.62 electrons, and the two across it 0.63 each on average. These counts move charge from anions to cations, so they compare only between sites with like neighbours, and to about 0.03 electron. In our tests an imbalance of under 0.2 electron followed the gradient poorly.", "Where the asymmetry is near 1, Vzz's sign and axis say little."]}, "run_times": {"this_property": ["r²SCAN single point with electric field gradients (11 atoms, 240 k-points): 23 s on 4 vCPUs (Intel Xeon).", "r²SCAN single point (11 atoms, 240 k-points): 32 s on 4 vCPUs (Intel Xeon).", "Together these used 3.7 vCPU-minutes."]}}